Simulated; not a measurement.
{"formula": "GaTe", "space_group": "C2/m", "property": "sound speeds, the Debye temperature, and rough estimates of the thermal conductivity", "method": {"name": "Christoffel's equation for sound, starting from the crystal as relaxed in r²SCAN+rVV10", "program": "dft", "run_in": "r²SCAN+rVV10", "by_quantity": ["Debye temperature, longitudinal speed of sound, transverse speed of sound: r²SCAN+rVV10, from the elastic constants"], "in_general": "The elastic constants, from strained cells in the ground state's own method, give the speeds and the Debye temperature. Cahill's model gives the conductivity of a glass, and Slack's formula a rough one for the crystal, with no scattering calculated and the anharmonicity guessed from Poisson's ratio. In our test on 51 measured crystals, with r²SCAN's elastic constants, Slack's was typically off by a factor of 2.6, either way. The ground state's own program gives the stresses. Our own scripts fit the elastic constants to them, and apply the published formulas."}, "values": {"longitudinal_sound_speed_of_a_polycrystal_in_km/s": 2.85, "shear_sound_speed_of_a_polycrystal_in_km/s": 1.66, "Debye_mean_of_the_sound_speeds_in_km/s": 1.74, "highest_sound_speed_in_any_direction_in_km/s": 3.86, "lowest_sound_speed_in_any_direction_in_km/s": 1.1, "acoustic_impedance_of_a_polycrystal_in_MRayl": 15.3, "Debye_temperature_from_the_elastic_constants_in_K": 166, "least_lattice_thermal_conductivity_at_300_K_by_Cahill's_model_in_W/(m_K)": 0.34, "lattice_thermal_conductivity_at_300_K_by_Slack's_formula_in_W/(m_K)": 1.4}, "structure": {"cell": {"a": 17.595, "b": 4.084, "c": 10.542, "beta": 105.27}, "sites": [["Ga", "4i", 0.0629, 0, 0.0825], ["Ga", "4i", 0.2604, 0, 0.6987], ["Ga", "4i", 0.3623, 0, 0.5829], ["Te", "4i", 0.0409, 0, 0.3254], ["Te", "4i", 0.3395, 0, 0.3248], ["Te", "4i", 0.345, 0, 0.9481]], "relaxed_in": "r²SCAN+rVV10", "starting_structure": "a measured one from the Crystallography Open Database"}, "notes_on_the_results": {"notes": ["Sound, from the elastic constants by the DFT code's r²SCAN+rVV10: in a polycrystal 2.85 km/s lengthwise and 1.66 in shear, from a bulk modulus of 23.7 GPa, a shear modulus of 14.9 GPa and a density of 5.38 g/cm³. Its acoustic impedance is 15.3 MRayl.", "The three waves' speeds in km/s are 2.44, 1.87 and 1.37 along a; 3.86, 2.17 and 1.10 along b; 3.18, 1.35 and 1.29 along c. Over all directions they range from 1.10 to 3.86.", "Debye temperature: 166 K, from a mean speed of 1.74 km/s, which is over the single crystal's directions and weights the slowest waves most.", "Cahill's model gives 0.34 W/(m K) at 300 K for the conductivity that its lattice would have as a glass, which is roughly the least that it could have.", "Slack's formula gives 1.4 W/(m K) at 300 K, for 12 atoms in the primitive cell and a Grüneisen parameter of 1.45, which is only guessed from Poisson's ratio, 0.24. No scattering of phonons was calculated."]}, "run_times": {"this_calculation": ["r²SCAN+rVV10 relaxation in a fixed cell for the elastic constants, 9 runs (12 atoms, 60 k-points): from 34 s (3 steps) to 2.7 min (5 steps) on 16 vCPUs (Intel Xeon), summing to 15 min."]}}